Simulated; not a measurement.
{"formula": "Rb2VCl4F2", "space_group": "C2/m", "property": "orbital make-up of the electronic states", "method": {"name": "r²SCAN+U+rVV10 (U = 1 eV on V), with Löwdin's projections of the states", "program": "our DFT code", "known_error": "In our tests on eleven compounds of Cr to Ni, VASP's U, which acts on other orbitals than our DFT code's, gave the d states 1 to 9 points more of the valence edge, in one made the lowest empty state another band's, and moved the d states' centre up by up to 0.4 eV and the anion's p down by up to 0.6 in the five where those were compared, while another choice of orbitals often changes a share by 10 to 60% of itself."}, "notes": ["Our DFT code projects the states on free atoms' orbitals, made orthogonal by Löwdin's method, and our own script averages over energy, so counts and shares are approximate.", "A shell's centre is the mean energy of the middle 80% of its filled states, over all its element's atoms, and its marks are the means around their 10% and 90% points. Its count includes its share of the bonds, so a formally empty shell has one too.", "What a shell has below the lowest energy that is counted, as in the 2s bands of N, O and F, is left out, so its count can be short.", "Energies are from the valence-band top, and states are counted down to −12 eV, or −17 for Rb 4p. A shell may have gaps between its marks, so its centre is a mean and needn't be a level. Weight in a distant band can pull a mark far out, and the centre too.", "The U lowers the filled states of the shell that it acts on and raises the empty ones, so these figures depend on its size.", "The shares of the highest filled and the lowest empty state are means over any states that are degenerate with them. Those within 0.3 eV can differ, since a flatter band nearby can outweigh that state.", "The rest of the states lies in shells that aren't named, such as most elements' outer s, or in no orbital, as between the atoms. Most metals' empty p shells aren't projected on, so their neighbours' counts and shares take in part of that weight.", "These states are calculated without spin–orbit coupling, which would split Rb 4p.", "The remaining notes are on the crystal's structure and ground state.", "In our tests on five chlorides and bromides, the gap in r²SCAN with a U was up to 1.5 eV too narrow. We have tested no fluoride, whose gap may be several eV too narrow.", "r²SCAN+U+rVV10 can choose the wrong magnetic order, or give one to a crystal that really has none.", "A U can give moments to a compound with one d electron that really has none, as it does the metal SrVO₃, and VO₂, whose ions really pair."], "caution": "The crystal's structure or ground state is in some doubt; see the notes after the results.", "structure": {"cell": {"a": 8.958, "b": 9.88, "c": 6.651, "beta": 132.01}, "sites": [["Rb", "4g", 0, 0.2201, 0], ["V", "2c", 0, 0, 0.5], ["Cl", "4h", 0, 0.2383, 0.5], ["Cl", "4i", 0.2752, 0, 0.9692], ["F", "4i", 0.1622, 0, 0.4331]], "relaxed_in": "r²SCAN+U+rVV10 (U = 1 eV on V)", "starting_structure": "a calculated one, made by putting other elements into a structure from the Materials Project or the Crystallography Open Database and relaxing it with the learned potential PET-OMat"}, "values": {"filled_shells": {"Rb 4p": {"electrons_per_atom": 6.0, "centre_eV": -8.57, "lower_mark_eV": -8.7, "upper_mark_eV": -8.5}, "V 3d": {"electrons_per_atom": 3.0, "centre_eV": -2.93, "lower_mark_eV": -5.2, "upper_mark_eV": -0.1}, "Cl 3p": {"electrons_per_atom": 5.5, "centre_eV": -1.49, "lower_mark_eV": -3.1, "upper_mark_eV": -0.6}, "F 2p": {"electrons_per_atom": 5.5, "centre_eV": -4.22, "lower_mark_eV": -5.4, "upper_mark_eV": -2.9}}, "shares_within_0.3_eV_of_the_valence_band_top_percent": {"Cl 3p": 58, "V 3d": 40, "the rest": 2}, "shares_within_0.3_eV_of_the_conduction_band_bottom_percent": {"V 3d": 79, "F 2p": 13, "Cl 3p": 6, "the rest": 2}, "shares_of_the_highest_filled_state_percent": {"V 3d": 51, "Cl 3p": 47, "the rest": 2}, "shares_of_the_lowest_empty_state_percent": {"V 3d": 80, "F 2p": 13, "Cl 3p": 4, "the rest": 2}}, "ground_state": {"method": "r²SCAN+U+rVV10", "program": "our DFT code", "energy_above_hull_meV_per_atom": 0, "magnetic_order": "antiferromagnetic"}, "notes_on_the_results": {"notes": ["The highest energy at which Rb 4p holds most of the states is −8.44 eV, and the next band begins 2.70 eV above that.", "The remaining notes are on the crystal's structure and ground state.", "The electrons with a U may settle in several states, and this is the lowest that a search found in this cell."]}, "run_times": {"this_property": ["Our DFT code, r²SCAN+U+rVV10 single point with density of states (18 atoms, 48 k-points, 486-point k-mesh for the density of states, spin-polarised): 2.2 min on 16 vCPUs (Intel Xeon)."]}}